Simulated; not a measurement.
{"formula": "CrVO3", "space_group": "P1", "property": "relaxed structure and formation energy", "method": {"name": "r²SCAN+U (U = 1 eV on Cr and 1 eV on V)", "program": "dft", "known_error": "On oxides and halides with a U in our tests, it missed measured formation enthalpies by 0.03 eV per atom and volumes by 1% on average. Its competing phases and elements may have used any of our builds. Put on one zero, their energies agreed within 0.13 meV per atom in nine of ten, but about one magnetic run in fifty ended in another state."}, "notes": ["A learned potential took the relaxation's first steps, and DFT finished it. No distortion of lower symmetry was looked for, except any that an order of spins or orbitals brings, so the crystal may be unstable against one.", "The hull is built from a list of measured and predicted phases of these elements, in the same method. Most of those were relaxed by a learned potential and then loosely by DFT, which in a few left the potential's cell as it was.", "The energies of the metals with a U, and of O₂, F₂ and Cl₂, each have a shift that is fitted to measured formation enthalpies.", "A label such as Cr1 counts that element's sites, in the structure's order.", "The formation energy is relative to Cr's fitted energy, V's fitted energy and O₂'s fitted energy.", "The relaxed crystal is itself among the listed phases, one from the Materials Project.", "Its gap is called direct or indirect in the zone of the magnetic cell, which is twice as large as the crystal's primitive cell and folds its bands.", "In our tests on oxides, the gap in r²SCAN with a U missed measured ones by 0.5 eV on average, and was about as often too wide as too narrow.", "r²SCAN+U can choose the wrong magnetic order, or give one to a crystal that really has none."], "caution": "Some of these results are doubtful; see the notes after them.", "structure": {"cell": {"a": 4.99, "b": 5.422, "c": 7.393, "alpha": 83.19, "beta": 89.89, "gamma": 90.02}, "sites": [["Cr", "1a", 0, 0, 0], ["Cr", "1a", 0.0006, 0.0023, 0.5005], ["Cr", "1a", 0.5001, 0.89, 0.6952], ["Cr", "1a", 0.9984, 0.3944, 0.1951], ["V", "1a", 0.0018, 0.3955, 0.6958], ["V", "1a", 0.4982, 0.8985, 0.1982], ["V", "1a", 0.5004, 0.4969, 0.4956], ["V", "1a", 0.5029, 0.4994, 0.9963], ["O", "1a", 0.1538, 0.0416, 0.7508], ["O", "1a", 0.1547, 0.3469, 0.4407], ["O", "1a", 0.1932, 0.6978, 0.0948], ["O", "1a", 0.3027, 0.1999, 0.0943], ["O", "1a", 0.3477, 0.8553, 0.4447], ["O", "1a", 0.345, 0.5435, 0.7464], ["O", "1a", 0.6519, 0.852, 0.9444], ["O", "1a", 0.6569, 0.5458, 0.2529], ["O", "1a", 0.6957, 0.1925, 0.5983], ["O", "1a", 0.8056, 0.6983, 0.5997], ["O", "1a", 0.8453, 0.3508, 0.9465], ["O", "1a", 0.8523, 0.0474, 0.2507]], "relaxed_in": "r²SCAN+U (U = 1 eV on Cr and 1 eV on V)", "before_relaxation": {"source": "a calculated one from the Materials Project", "space_group": "P1", "cell": {"a": 5.028, "b": 5.409, "c": 7.357, "alpha": 83.93, "beta": 89.92, "gamma": 89.94}, "sites": [["Cr", "1a", 0, 0, 0], ["Cr", "1a", 0.0002, 0.0065, 0.5007], ["Cr", "1a", 0.5015, 0.9007, 0.6988], ["Cr", "1a", 0.9994, 0.3971, 0.1948], ["V", "1a", 0.0031, 0.4063, 0.6959], ["V", "1a", 0.4972, 0.8962, 0.2026], ["V", "1a", 0.4985, 0.5026, 0.4951], ["V", "1a", 0.5002, 0.4996, 0.998], ["O", "1a", 0.1542, 0.0514, 0.7502], ["O", "1a", 0.1544, 0.3538, 0.4417], ["O", "1a", 0.1919, 0.6979, 0.0981], ["O", "1a", 0.3057, 0.1969, 0.0975], ["O", "1a", 0.3469, 0.8601, 0.4494], ["O", "1a", 0.3494, 0.5515, 0.7505], ["O", "1a", 0.6541, 0.8531, 0.9487], ["O", "1a", 0.6579, 0.5462, 0.2518], ["O", "1a", 0.6964, 0.2008, 0.599], ["O", "1a", 0.8052, 0.7058, 0.5991], ["O", "1a", 0.8498, 0.3503, 0.9453], ["O", "1a", 0.8527, 0.0502, 0.2514]]}}, "values": {"formation_energy_eV_per_atom": -2.44, "energy_above_hull_meV_per_atom": 6, "band_gap_eV": 1.13, "gap_is_direct": true, "least_direct_gap_eV": 1.13, "density_g_per_cm3": 5.05, "volume_Å3_per_atom": 9.93, "magnetic_order": "antiferromagnetic", "kind_of_order_is_decided_in_this_method": true, "net_moment_μB_per_formula_unit": 0.0, "dimensions_of_bonding": 3, "is_polar": true, "nearest_neighbours_Å": {"V–O": 1.94, "Cr–O": 1.96}, "neighbours": {"Cr1, Cr2, Cr3 and Cr4": "6 O at 1.96 to 2.05 Å [CrO₆ octahedron, angles 80 to 100°]", "V1, V2, V3 and V4": "6 O at 1.94 to 2.09 Å [VO₆ octahedron, angles 79 to 100°]", "O1 and O12": "3 Cr at 1.98 to 2.04 Å and 1 V at 2.00 to 2.06 Å", "O2, O5, O9 and O10": "2 Cr at 1.97 to 2.03 Å and 2 V at 1.96 to 2.08 Å", "O3 and O7": "2 Cr at 1.96 to 1.98 Å and 2 V at 2.04 to 2.07 Å", "O4 and O11": "2 V at 1.94 to 2.00 Å and 2 Cr at 2.03 to 2.05 Å", "O6": "3 V (1 at 1.95, 1 at 2.00 and 1 at 2.05 Å) and 1 Cr at 2.03 Å", "O8": "3 V (1 at 1.94, 1 at 2.07 and 1 at 2.09 Å) and 1 Cr at 1.96 Å"}, "shortest_distances_of_other_pairs_Å": {"Cr–V": 2.71, "Cr–Cr": 2.72, "V–V": 2.77}, "lowest_mixture_of_other_formulas": [{"formula": "Cr2O3", "space_group": "R-3c", "share_of_atoms": 0.5, "formation_energy_eV_per_atom": -2.375, "structure_is_from": "the Materials Project"}, {"formula": "V2O3", "space_group": "C2/c", "share_of_atoms": 0.5, "formation_energy_eV_per_atom": -2.517, "structure_is_from": "the Materials Project"}], "energy_above_that_mixture_meV_per_atom": 6}, "notes_on_the_results": {"notes": ["Through its 6 O, each Cr shares faces with 0 to 1 Cr and 0 to 1 V, edges with 0 to 3 Cr and 0 to 3 V, and corners with 1 to 5 Cr (Cr–O–Cr 121 to 134°) and 4 to 8 V. Through its 6 O, each V shares faces with 0 to 1 Cr and 0 to 1 V, edges with 0 to 3 Cr and 0 to 3 V, and corners with 4 to 8 Cr and 1 to 5 V (V–O–V 120 to 132°).", "Another structure of this formula, one from the Materials Project in space group C2, lies 1 meV per atom above the crystal, which counts as a tie, and has nearly the same volume.", "Occupations of the d shells' natural orbitals, out of 1 for each spin, with U = 1 eV on Cr and 1 eV on V: Cr1, majority 0.98 × 3, 0.31, 0.30 and minority 0.24 × 2, 0.11, 0.09 × 2; Cr2, majority 0.98 × 2, 0.97, 0.32 × 2 and minority 0.24 × 2, 0.10, 0.09 × 2; Cr3, majority 0.98 × 2, 0.97, 0.31, 0.30 and minority 0.25, 0.24, 0.11, 0.09 × 2; Cr4, majority 0.98 × 3, 0.32, 0.31 and minority 0.24, 0.23, 0.11, 0.09, 0.08. Other sites are left out.", "The electrons with a U may settle in several states, and this is the lowest that a search found in this cell."]}, "run_times": {"relaxation_and_ground_state": ["The learned potential PET-OMat, first guess at the structure, which DFT may not use (20 atoms): 10 s on 4 vCPUs (AMD EPYC).", "r²SCAN+U single point, 58 runs (spin-polarised): from 11 s (20 atoms, 60 k-points, light settings) to 2.5 min (40 atoms, 112 k-points) on 16 vCPUs (AMD EPYC), summing to 24 min.", "r²SCAN+U single point (20 atoms, 60 k-points, light settings): 22 s on 4 vCPUs (AMD EPYC).", "r²SCAN+U search for the lowest filling of the orbitals, 2 runs (spin-polarised, light settings): 90 s (40 atoms, 8 k-points) and 3.5 min (20 atoms, 18 k-points) on 4 vCPUs (AMD EPYC).", "r²SCAN+U relaxation, 6 runs (spin-polarised): from 55 s (20 atoms, 90 k-points, 6 steps) to 3.9 min (40 atoms, 48 k-points, 9 steps) on 16 vCPUs (AMD EPYC), summing to 12 min.", "r²SCAN+U single point with band energies, 2 runs (40 atoms, 112 k-points, spin-polarised): 2.2 min (bands at 37 k-points) and 3.2 min (bands at 113 k-points) on 16 vCPUs (AMD EPYC).", "Together these used 11 vCPU-hours."]}}